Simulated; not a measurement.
{"formula": "Li2UGeTe4", "space_group": "P2/m", "property": "magnetic ground state among collinear orders", "method": {"name": "r²SCAN+rVV10", "program": "dft", "known_error": "On compounds of Ce, Yb and the actinides in our tests, it told rightly whether a magnet has a net moment or is an antiferromagnet in 29 of 41, and gave moments to 30 of 43 that have no magnetic order. Its competing phases and elements may have used any of our builds. Put on one zero, their energies agreed within 0.13 meV per atom in nine of ten, but about one magnetic run in fifty ended in another state."}, "notes": ["The moments are spins alone, and a site's is that within a sphere whose radius is about 0.4 of its atom's shortest bond.", "A label such as Te1 counts that element's sites, in the structure's order.", "The values with spin–orbit coupling rest on a further run, with no atom moved and the spins started along c. All the others leave it out. A small change in an actinide's spin doesn't show that the coupling matters little.", "A partly filled 5f shell has several states in r²SCAN, and a calculation can end in one that is up to 0.1 eV per atom above the lowest, with another gap and another ranking of the magnetic orders.", "The moments on uranium are the spins alone, without the orbital moment, which opposes the spin and is usually as large or larger. The real moments on uranium, and their order, may be quite different, or they may vanish."], "caution": "Some of these results are doubtful; see the notes after them.", "structure": {"cell": {"a": 7.251, "b": 4.334, "c": 7.503, "beta": 109.59}, "sites": [["Li", "1a", 0, 0, 0], ["Li", "1f", 0, 0.5, 0.5], ["U", "1e", 0.5, 0.5, 0], ["Ge", "1g", 0.5, 0, 0.5], ["Te", "2m", 0.2456, 0, 0.7421], ["Te", "2n", 0.2545, 0.5, 0.2533]], "relaxed_in": "r²SCAN+rVV10", "starting_structure": "a calculated one from the Alexandria database"}, "values": {"magnetic_order": "antiferromagnetic", "kind_of_order_is_decided_in_this_method": true, "net_moment_μB_per_formula_unit": 0.0, "site_moments_μB": {"U": [2.16, -2.16], "Te1": [0.05, -0.05], "Te2": [0.05, -0.05]}, "with_spin_orbit": {"sizes_of_spin_moments_μB": {"U": 2.02}}, "without_it_on_the_same_k_points": {"sizes_of_spin_moments_μB": {"U": 2.16}}, "list_of_orders": [{"order": "the ground state's order (spins opposed in none of the U–U pairs at 4.33 Å, all at 7.25 Å and all at 7.50 Å)", "energy_meV_per_magnetic_atom": -4.1}, {"order": "spins opposed in none of the U–U pairs at 4.33 Å, none at 7.25 Å and all at 7.50 Å", "energy_meV_per_magnetic_atom": -3.1}, {"order": "parallel spins", "energy_meV_per_magnetic_atom": 0}, {"order": "spins opposed in half of the U–U pairs at 4.33 Å, all at 7.25 Å and none at 7.50 Å", "energy_meV_per_magnetic_atom": 2.2}, {"order": "spins opposed in all of the U–U pairs at 4.33 Å, all at 7.25 Å and none at 7.50 Å", "energy_meV_per_magnetic_atom": 8.2}]}, "ground_state": {"method": "r²SCAN+rVV10", "program": "dft", "energy_above_hull_meV_per_atom": 59}, "notes_on_the_results": {"notes": ["By their coarse meshes of k-points, the list's energies can be several meV off.", "Spins are parallel out to 4.33 Å, and opposed in all of the U–U pairs at 7.25 Å and in all at 7.50 Å. The spins form alternating (1 0 −1) layers, 6.0 Å apart.", "This is the lowest state found from ten collinear starts. The list's distances and energies, per U, are from rougher runs with fewer k-points, on the structure relaxed from parallel spins. With the full k-points, and relaxed only where that promised a gain, this state lies 3.9 meV per U below parallel spins. Relaxing this order promised next to no gain, so its structure is the one to which the parallel start relaxed. The list leaves out further states, from +10.0 up.", "In r²SCAN+rVV10, a gap as narrow as this crystal's is often half the real one, or less."]}}